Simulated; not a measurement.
{"formula": "BaNd2Mo4O16", "space_group": "C2/c", "property": "elastic stiffness", "method": {"name": "r²SCAN, from the stresses under strains of about 1% with the atoms relaxed, at 0 K", "program": "our DFT code", "known_error": "In our tests of r²SCAN on semiconductors and insulators without moments, the bulk modulus was typically 6% from the measured one (167 crystals), and the shear modulus 4%, mostly too high (57)."}, "notes": ["The constants are the independent ones, in Voigt's notation, with x along a and y in the plane of a and b.", "The first three moduli are a polycrystal's, as Hill's means of Reuss's and Voigt's bounds, and they give the sound speeds and the Debye temperature. The hydrostatic bulk modulus is a single crystal's, in the limit of zero pressure. The minimum conductivity is Cahill's estimate of what vibrations alone would carry in the same solid fully disordered, at high temperature, and isn't the crystal's.", "An elastically stable crystal can still have unstable vibrations.", "With 4f held in the core, any softening from those electrons' order or their response to a strain is left out. In our tests on 19 such crystals of trivalent lanthanides, eight of them elements, the bulk modulus was typically 4% from the measured one.", "The remaining notes are on the crystal's structure and ground state.", "Nd is calculated as trivalent, with its 4f electrons held in the core, so their moment and levels are left out. Its PAW file is pslibrary's, regenerated with an added f projector that was set by agreement with VASP.", "The gap in r²SCAN is usually too narrow, but the 4f levels that are left out, above all Pr's and Tb's, can really lie inside a wide gap, and make the real one narrower still."], "values": {"bulk_modulus_GPa": 51.7, "shear_modulus_GPa": 28.5, "young_modulus_GPa": 72.1, "poisson_ratio": 0.27, "elastically_stable": true, "elastic_constants_GPa": {"C11": 95.4, "C12": 40.2, "C13": 22.7, "C22": 122, "C23": 37.3, "C33": 68.9, "C44": 27.4, "C55": 24.7, "C66": 33.3, "C15": -10.6, "C25": 2.3, "C35": 3.8, "C46": 3.1}, "density_g_per_cm3": 5.29, "hydrostatic_bulk_modulus_GPa": 49.3, "bulk_modulus_bounds_GPa": [49.3, 54.1], "shear_modulus_bounds_GPa": [27.4, 29.5], "universal_anisotropy_index": 0.48, "bulk_over_shear_modulus": 1.82, "young_moduli_along_x_y_z_GPa": [74.5, 92.5, 55.3], "linear_compressibilities_along_x_y_z_per_TPa": [6.95, 2.59, 10.8], "longitudinal_sound_speed_km_per_s": 4.11, "transverse_sound_speed_km_per_s": 2.32, "mean_sound_speed_km_per_s": 2.58, "debye_temperature_K": 315, "minimum_lattice_thermal_conductivity_W_per_m_K": 0.82}, "structure": {"cell": {"a": 5.345, "b": 12.828, "c": 19.506, "beta": 91.23}, "sites": [["Ba", "4e", 0, 0.0316, 0.25], ["Nd", "8f", 0.0021, 0.1475, 0.4666], ["Mo", "8f", 0.0044, 0.2591, 0.8486], ["Mo", "8f", 0.0088, 0.4407, 0.0924], ["O", "8f", 0.1274, 0.1401, 0.8237], ["O", "8f", 0.1236, 0.4151, 0.3304], ["O", "8f", 0.1495, 0.331, 0.0471], ["O", "8f", 0.1568, 0.2416, 0.5697], ["O", "8f", 0.2094, 0.3048, 0.712], ["O", "8f", 0.2283, 0.4574, 0.605], ["O", "8f", 0.244, 0.1495, 0.137], ["O", "8f", 0.2506, 0.0175, 0.5367]], "relaxed_in": "r²SCAN", "starting_structure": "a measured one from the Crystallography Open Database"}, "ground_state": {"method": "r²SCAN", "program": "our DFT code", "energy_above_hull_meV_per_atom": 0, "magnetic_order_without_4f_moments": "none"}, "run_times": {"this_property": ["Our DFT code, r²SCAN relaxation in a fixed cell for the elastic constants, 9 runs (46 atoms, 40 k-points): from 36 s (7 steps) to 3.6 min (8 steps) on 16 vCPUs, summing to 20 min."]}}